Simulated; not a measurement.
{"property": "formation energy and charge levels of a defect in a 2D semiconductor or insulator", "host": "monolayer HfSe₂ (1T)", "formula": "HfSe2", "defect": "Co on a site of Hf", "symbol": "Co_Hf", "series": ["Atoms on a site of Hf, in monolayer HfSe₂, with what is put in changing", "Monolayers with Co on the site of a cation, with the host changing"], "method": "Plane-wave PAW DFT in our DFT code, on a free-standing monolayer that repeats only in its plane, with no symmetry and no vibrations. r²SCAN+rVV10 made 89 rough relaxations in a cell of 36 sites at one k-point, from different sites, remade bonds, random moves and net spins, and from the lowest neutral shapes among 120 relaxations in the learned potential PET-MAD and in another. r²SCAN+rVV10 relaxed the lowest few at each charge in the main cell of 108 sites at Γ, and HSE06, which has no dispersion here, relaxed the lowest few of those, and each charge's shape at the next. r²SCAN+rVV10 also tried HSE06's lowest. rev-vdW-DF2 relaxed only r²SCAN+rVV10's lowest, or failing that HSE06's. Each of these three functionals has its own lattice, which is held. Forces were brought under 0.025 eV/Å. The charges from −2 to +2 were tried. The screened hybrid is a single point on HSE06's structure. It is r²SCAN with a share of exact exchange that follows the sheet's calculated screening, from 8% at short range to 100% at long range. Spin–orbit coupling is only in the values that name it, which are single points with any moment along the normal. Each listed charge's lowest state in the main cell was tested by our DFT code's search for lower electronic states. A charged cell is corrected to a lone defect by our own form of the dielectric-slab correction (after Komsa and others, Phys. Rev. X 4, 031044), with r²SCAN+rVV10's static polarisabilities and the far atoms' potentials.", "lab_check_and_known_error": "This kind missed its lab check for levels, sites and ionisation energies, and passed it for the type of doping. The levels were measured by tunnelling in Mo and W dichalcogenides on substrates, while these sheets are free, and are themselves uncertain by 0.1 to 0.35 eV. With spin–orbit shifts added, HSE06's one-electron levels missed 21 measured depths by 0.30 eV on average (14% of the gap, against a mark of 10%), mostly by being shallower, and ordered 87% of clearly different pairs rightly. Its charge transition levels missed 12 by 0.29 eV (15%), the screened hybrid's by 0.27 (14%), and both ordered only 55% rightly. HSE06 had the measured type of doping in 24 of 26 cases, and the site, shape or spin in 10 of 14, some of them measured on thicker crystals, and two hosts' ionisation energies missed by 3% on average. Before doubtful measurements were set aside those were 25 of 29, 10 of 15 and, for three hosts, 6%. No formation energy was checked against a measurement. In r²SCAN+rVV10, and mostly in Mo and W dichalcogenides, a cell about twice as large moved formation energies and levels by 0.02 eV on average (under 1% of the mean energy or gap), though a shallow carrier's can move by 0.2. In that functional VASP repeated 49 formation energies to 0.02 eV on average (0.7% of their mean size), and 99 levels to under 0.01 eV (0.3% of the gap). In 59 cases from across this kind, a search with three times the starts found an HSE06 state that was over 0.1 eV lower (4% of a typical gap) at 10 of 195 charges, by up to 0.85 eV, though at none in a Mo or W dichalcogenide.", "definitions": "A defect counts as named while its guests stay near their sites and no other atom leaves its own by most of a bond. Other defects of the same atoms, such as swaps, weren't searched in full. Charge transition levels are thermodynamic, between the lowest shapes and spins found at each charge, and include the weakly screened energy of charging a sheet in vacuum. Of the band gaps, only the screened hybrid's and G₀W₀'s have that energy too, so a level just beyond another method's edge (a negative depth) can be inside a free sheet's gap. The screened hybrid's depths can be a few tenths of an eV too large, as its gap is mostly wider than G₀W₀'s and lacks spin–orbit coupling. A substrate or a dielectric would narrow the gap, and make donors and acceptors shallower. A carrier spreads over the cell if its mean weight on the outer half of the atoms is over 60% of that on all. A charge that is only such a carrier isn't counted, and a method that doesn't hold a charge has no value for its levels. A defect that is positive at mid-gap acts as a donor, and one that is negative as an acceptor, while a neutral one may still be a deep trap. There two charges are given where a level lies within 0.1 eV, and a neutral defect's spread carrier counts as given up. The screening length is 2π times the in-plane polarisability. One-electron levels are Kohn–Sham eigenvalues above that method's valence band, aligned by the far atoms with no charge correction. They're among the ten bands on either side of the last filled one, less those that spread over the cell. Without spin or spin–orbit coupling each holds two electrons. HSE06's solid reservoirs have r²SCAN+rVV10's cells, which are scaled to its own minimum unless they hold layers, chains or molecules. In a limit that is rich in one of the host's elements, the monolayer sets the other's, and no further compound is considered. A method in which the monolayer is unstable against its elements has no such limits. Heights count from the bent sheet, and nearest atoms are in Å from the defect's middle, with z along the normal. Moments are Hirshfeld's. A small v is a vacancy.", "notes": ["The functionals differ over magnetic metals, and HSE06 suits them least, so formation energies from metallic Co are less sure, though the levels don't rest on that. In HSE06, r²SCAN+rVV10 and rev-vdW-DF2 that metal has 2.0, 1.7 and 1.6 μB, and a cohesion of 3.2, 4.9 and 5.2 eV an atom.", "Co_Hf(0) is counted, in r²SCAN+rVV10 and the runs that start from it, with a net spin of 1 μB and another shape. There: One Co lies on a site of Hf, with 6 Se at 2.49 Å.", "Co_Hf(-1) is counted, in r²SCAN+rVV10 and the runs that start from it, with a net spin of 0 μB.", "At the charge +2, r²SCAN+rVV10 didn't hold a further hole at the defect.", "At the charge +1, HSE06 didn't hold a further hole at the defect."], "host_values": {"lattice_constants_Å": {"HSE06": [3.771], "r²SCAN+rVV10": [3.755], "rev-vdW-DF2": [3.75]}, "bonds_in_HSE06_Å": {"Hf–Se": [2.68]}, "band_gap_eV": {"HSE06": 1.36, "screened hybrid": 2.06, "r²SCAN+rVV10": 0.95, "rev-vdW-DF2": 0.57, "r²SCAN+rVV10 with spin–orbit coupling": 0.78, "G₀W₀ from r²SCAN, on HSE06's structure": 2.03}, "valence_band_from_the_vacuum_eV": {"HSE06": -6.14, "screened hybrid": -6.49, "r²SCAN+rVV10": -5.9, "rev-vdW-DF2": -5.69, "r²SCAN+rVV10 with spin–orbit coupling": -5.71}, "static_screening_length_in_r²SCAN+rVV10_Å": 133.8, "formation_energy_eV_per_formula_unit": {"HSE06": -4.65, "r²SCAN+rVV10": -4.4, "rev-vdW-DF2": -3.82}}, "formation_energy_when_neutral_eV": {"caution": "Some of these results are doubtful; see the notes after them.", "from hcp Co and hcp Hf": {"HSE06": 4.8, "r²SCAN+rVV10": 4.83, "rev-vdW-DF2": 4.1}, "on the two limits": "They are lower bounds, since a guest's own compounds with the host's elements may form first, which can raise them by several eV.", "Hf-rich, with Co from hcp Co": {"HSE06": 4.8, "r²SCAN+rVV10": 4.83, "rev-vdW-DF2": 4.1}, "Se-rich, with Co from hcp Co": {"HSE06": 0.15, "r²SCAN+rVV10": 0.43, "rev-vdW-DF2": 0.27}, "notes_on_the_results": {"caution": ["The defect overlaps its images, so this value depends on the cell's size. In r²SCAN+rVV10 it moves by +0.23 eV from Γ to the zone's boundary. In r²SCAN+rVV10 and rev-vdW-DF2 a carrier spreads over the cell, unlike in HSE06. At the charge 0, r²SCAN+rVV10 has another shape or spin than HSE06, and rev-vdW-DF2 starts from that."]}}, "charge_with_the_Fermi_level_at_mid_gap": {"HSE06": "-1 or -2", "screened hybrid": "-1 or -2", "r²SCAN+rVV10": "-1", "rev-vdW-DF2": "-1"}, "charges_stable_within_the_gap": {"HSE06": [0, -1, -2], "screened hybrid": [0, -1, -2]}, "charge_transition_levels": [{"transition": "(0/-1)", "caution": "Some of these results are doubtful; see the notes after them.", "from_the_vacuum_eV": {"HSE06": -5.91, "screened hybrid": -6.12, "r²SCAN+rVV10": -5.71, "rev-vdW-DF2": -5.51, "r²SCAN+rVV10 with spin–orbit coupling": -5.53}, "above_the_valence_band_eV": {"HSE06": 0.23, "screened hybrid": 0.37, "r²SCAN+rVV10": 0.19, "rev-vdW-DF2": 0.18, "r²SCAN+rVV10 with spin–orbit coupling": 0.18}, "below_the_conduction_band_eV": {"HSE06": 1.13, "screened hybrid": 1.69, "r²SCAN+rVV10": 0.76, "rev-vdW-DF2": 0.39, "r²SCAN+rVV10 with spin–orbit coupling": 0.6}, "notes_on_the_results": {"caution": ["The defect overlaps its images, so this value depends on the cell's size. In r²SCAN+rVV10 it moves by -0.19 eV from Γ to the zone's boundary. In r²SCAN+rVV10, rev-vdW-DF2 and r²SCAN+rVV10 with spin–orbit coupling a carrier spreads over the cell, unlike in HSE06. At the charge 0, r²SCAN+rVV10 has another shape or spin than HSE06, and rev-vdW-DF2 starts from that. At the charge -1, r²SCAN+rVV10 has another shape or spin than HSE06, and rev-vdW-DF2 starts from that."]}}, {"transition": "(-1/-2)", "caution": "Some of these results are doubtful; see the notes after them.", "from_the_vacuum_eV": {"HSE06": -5.45, "screened hybrid": -5.38, "r²SCAN+rVV10": -4.87, "rev-vdW-DF2": -4.21, "r²SCAN+rVV10 with spin–orbit coupling": -4.87}, "above_the_valence_band_eV": {"HSE06": 0.69, "screened hybrid": 1.11, "r²SCAN+rVV10": 1.03, "rev-vdW-DF2": 1.49, "r²SCAN+rVV10 with spin–orbit coupling": 0.85}, "below_the_conduction_band_eV": {"HSE06": 0.68, "screened hybrid": 0.95, "r²SCAN+rVV10": -0.07, "rev-vdW-DF2": -0.92, "r²SCAN+rVV10 with spin–orbit coupling": -0.07}, "notes_on_the_results": {"caution": ["At the charge -1, r²SCAN+rVV10 has another shape or spin than HSE06, and rev-vdW-DF2 starts from that."]}}], "agreement_of_the_methods": "HSE06, r²SCAN+rVV10 and rev-vdW-DF2 agree on the sign of the formation energy from the elements, and span 0.73 eV, or 15% of the largest. HSE06, screened hybrid, r²SCAN+rVV10 and rev-vdW-DF2 agree on its charge at mid-gap, though a level lies close to there. From the vacuum, the 4 functionals' (0/-1) levels span 0.61 eV, or 45% of HSE06's gap. From the vacuum, the 4 functionals' (-1/-2) levels span 1.24 eV, or 91% of HSE06's gap.", "states": [{"charge": 0, "method": "HSE06", "net_spin_μB": 3, "structure": "One Co lies 0.34 Å along the normal and 0.65 Å sideways from a site of Hf, with 5 Se at 2.43, 2.46, 2.51, 2.58 and 2.64 Å and 2 Hf at 3.20 and 3.24 Å. From it, that site's other neighbours are 1 Se at 3.45 Å. Of the host's atoms, these have drawn together: Se–Se from 3.80 to 2.45 Å. The sheet bends by 0.3 Å across the cell.", "largest_moments_μB": ["Co 2.52", "Se 0.08", "Se 0.08", "Se 0.06"], "Bader_charges_e": ["Co +0.86"], "one_electron_levels_in_the_gap_eV": {"HSE06": [], "r²SCAN+rVV10 with spin–orbit coupling": []}, "nearest_atoms": ["Co 0.00 0.00 0.35", "Se 2.24 0.42 -0.98", "Se 2.26 -1.12 0.93", "Se -1.45 -1.54 1.56", "Se -1.40 0.86 -1.48", "Se 0.46 1.95 1.86", "Se 0.47 -2.60 -1.87", "Hf -1.34 2.90 0.18", "Hf -3.21 -0.34 0.02", "Hf -1.28 -3.52 -0.24", "Hf 2.37 -3.62 -0.49", "Hf 2.40 2.97 0.40", "Se -3.28 1.81 1.65", "Hf 4.64 -0.31 -0.01"], "next_states_found": [{"higher_by_eV": {"HSE06": 0.02}, "net_spin_μB": 3, "structure": "One Co lies on a site of Hf, with 6 Se at 2.51 (×4) and 2.79 (×2) Å. The sheet bends by 0.1 Å across the cell."}, {"higher_by_eV": {"HSE06": 0.16}, "net_spin_μB": 1, "structure": "One Co lies on a site of Hf, with 6 Se at 2.49 Å."}]}, {"charge": -1, "method": "HSE06", "net_spin_μB": 2, "structure": "One Co lies on a site of Hf, with 6 Se at 2.52 (×4) and 2.79 (×2) Å. The sheet bends by 0.1 Å across the cell.", "largest_moments_μB": ["Co 2.26", "Se -0.10", "Se -0.10", "Se -0.09", "Se -0.09", "Se 0.06", "Se 0.06"], "Bader_charges_e": ["Co +0.88"], "one_electron_levels_in_the_gap_eV": {"HSE06": ["0.63: up, empty, 71% on Se, 16% on Co, 13% on Hf"], "r²SCAN+rVV10 with spin–orbit coupling": []}, "charge_correction_eV": 0.44, "nearest_atoms": ["Co 0.00 0.00 0.00", "Se 1.82 -0.98 1.43", "Se -0.05 -2.06 -1.45", "Se 0.06 2.07 1.44", "Se -1.81 0.98 -1.46", "Se -1.91 -1.10 1.69", "Se 1.91 1.10 -1.71", "Hf -1.83 3.17 -0.01", "Hf 1.84 -3.18 0.00", "Hf 1.89 3.19 -0.19", "Hf -3.71 -0.04 0.16", "Hf -1.89 -3.19 0.17", "Hf 3.72 0.05 -0.18"], "next_states_found": [{"higher_by_eV": {"HSE06": 0.15}, "net_spin_μB": 0, "structure": "One Co lies on a site of Hf, with 6 Se at 2.49 Å."}, {"higher_by_eV": {"HSE06": 0.16}, "net_spin_μB": 4, "structure": "One Co lies on a site of Hf, with 6 Se at 2.68 Å."}]}, {"charge": -2, "method": "HSE06", "net_spin_μB": 3, "structure": "One Co lies on a site of Hf, with 6 Se at 2.68 Å.", "largest_moments_μB": ["Co 2.59", "Se 0.05", "Se 0.05", "Se 0.05", "Se 0.05", "Se 0.05", "Se 0.05"], "Bader_charges_e": ["Co +0.95"], "one_electron_levels_in_the_gap_eV": {"HSE06": [], "r²SCAN+rVV10 with spin–orbit coupling": []}, "charge_correction_eV": 1.8, "nearest_atoms": ["Co 0.00 0.00 0.00", "Se 0.00 2.18 1.56", "Se 1.89 1.09 -1.56", "Se -1.89 -1.09 1.56", "Se 0.00 -2.18 -1.56", "Se 1.89 -1.09 1.56", "Se -1.89 1.09 -1.56", "Hf -1.83 3.17 0.00", "Hf 1.83 3.17 0.00", "Hf 1.83 -3.17 0.00", "Hf 3.66 0.00 0.00", "Hf -1.83 -3.17 0.00", "Hf -3.66 0.00 0.00"]}], "lowest_neutral_shapes_of_the_search": [{"method": "r²SCAN+rVV10, roughly, in the small cell", "above_the_lowest_eV": 0.0, "net_spin_μB": 1, "structure": "One Co lies on a site of Hf, with 6 Se at 2.48 Å."}, {"method": "r²SCAN+rVV10, roughly, in the small cell", "above_the_lowest_eV": 0.87, "net_spin_μB": 3, "structure": "One Co lies 0.30 Å along the normal and 0.62 Å sideways from a site of Hf, with 5 Se at 2.42 (×2), 2.47, 2.52 and 2.56 Å and 2 Hf at 3.15 and 3.26 Å. From it, that site's other neighbours are 1 Se at 3.42 Å. Of the host's atoms, these have drawn together: Se–Se from 3.79 to 2.52 Å. The sheet bends by 0.2 Å across the cell."}], "run_times": ["r²SCAN+rVV10 single point in our DFT code (36 atoms): 17 s on 4 vCPUs (AMD EPYC).", "r²SCAN+rVV10 rough relaxations of the search, up to eight in turn, in our DFT code, 22 runs (36 atoms): 84 to 2,186 s each on 4 vCPUs (AMD EPYC 9755).", "relaxations with a learned potential, and not DFT (36 atoms): 7 s on one shared H100.", "relaxations with the learned potential PET-MAD, and not DFT (36 atoms): 93 s on 16 vCPUs (AMD EPYC).", "r²SCAN+rVV10 single point in our DFT code, 5 runs (108 atoms): 94 to 682 s each on 16 vCPUs (AMD EPYC, Intel Xeon 6975P-C).", "r²SCAN+rVV10 relaxation in our DFT code, in which at least one calculation stopped for want of memory, 13 runs (108 atoms): 550 to 1,207 s each on 16 vCPUs (AMD EPYC 9755, Intel Xeon 6975P-C).", "r²SCAN+rVV10 relaxation in our DFT code, 13 runs (108 atoms): 20 to 54 s each on one H100.", "r²SCAN+rVV10 relaxation in our DFT code, 5 runs (108 atoms): 221 to 1,243 s each on 16 vCPUs (AMD EPYC 9755, Intel Xeon 6975P-C).", "HSE06 single point in our DFT code (108 atoms): 14 s on one H200.", "HSE06 relaxation in our DFT code, 13 runs (108 atoms): 16 to 65 s each on one H100.", "HSE06 search for a lower electronic state in our DFT code, 5 runs (108 atoms): 88 to 133 s each on one H100.", "r²SCAN+rVV10 search for a lower electronic state in our DFT code, 2 runs (108 atoms): 1,303 to 2,149 s each on 16 vCPUs (Intel Xeon 6975P-C, Intel Xeon Platinum 8488C).", "screened hybrid single point in our DFT code (108 atoms): 45 s on one H200.", "screened hybrid single point with a search for a lower electronic state in our DFT code, 3 runs (108 atoms): 254 to 344 s each on one H100.", "rev-vdW-DF2 single point in our DFT code (108 atoms): 38 s on 16 vCPUs (AMD EPYC).", "rev-vdW-DF2 relaxation with a search for a lower electronic state in our DFT code, 3 runs (108 atoms): 162 to 563 s each on 16 vCPUs (AMD EPYC 9755, Intel Xeon 6975P-C).", "r²SCAN+rVV10 spin–orbit single point in our DFT code (108 atoms): 25 s on one H200.", "r²SCAN+rVV10 spin–orbit single point with a search for a lower electronic state in our DFT code, 3 runs (108 atoms): 46 to 100 s each on one H100.", "r²SCAN+rVV10 search for a lower electronic state in our DFT code, in which at least one calculation stopped for want of memory (108 atoms): 543 s on 16 vCPUs (AMD EPYC 9755).", "r²SCAN+rVV10 search for a lower electronic state in our DFT code (108 atoms): 69 s on one H100."]}